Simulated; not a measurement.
{"formula": "BaBi2F12", "space_group": "P1", "property": "spin–orbit splittings at the band edges", "method": {"name": "r²SCAN with spin–orbit coupling", "program": "dft", "known_error": "In our tests on 11 semiconductors with no atom heavier than tellurium, r²SCAN's split-off energies were typically 5% under the measured ones (in Carrier and Wei, arXiv:cond-mat/0403409), while its gaps are usually too narrow, and its spin splittings have had only one test against measurement (Sakano et al., arXiv:1205.3005)."}, "notes": ["The bands, and so the gap, were made self-consistent with spin–orbit coupling, with no atom moved.", "Coordinates of k are in the reciprocal axes of the conventional cell.", "The remaining notes are on the crystal's structure and ground state.", "The gap of a halide in r²SCAN+rVV10 is typically 25 to 35% too narrow, by our tests."], "caution": "The crystal's structure or ground state is in some doubt; see the notes after the results.", "values": {"r²SCAN_gap_without_the_coupling_eV": 3.18, "r²SCAN_gap_with_the_coupling_eV": 3.21, "valence_top_at": "near k = (−0.42, 0.04, 0.29)", "conduction_bottom_at": "Γ", "valence_spin_splitting_meV": 13, "valence_spin_splitting_coefficient_α_eV_Å": 0.06, "conduction_spin_splitting_meV": 0, "conduction_spin_splitting_coefficient_α_eV_Å": "under 0.05"}, "structure": {"cell": {"a": 5.146, "b": 5.701, "c": 9.095, "alpha": 96.28, "beta": 106.34, "gamma": 111.84}, "sites": [["Ba", "1a", 0, 0, 0], ["Bi", "1a", 0.1067, 0.4626, 0.6428], ["Bi", "1a", 0.4052, 0.6824, 0.2594], ["F", "1a", 0.0565, 0.5324, 0.0448], ["F", "1a", -0.0374, 0.7095, 0.7344], ["F", "1a", 0.1571, 0.3484, 0.299], ["F", "1a", 0.1838, 0.8957, 0.2893], ["F", "1a", 0.3108, 0.242, 0.6054], ["F", "1a", 0.3335, 0.7332, 0.5474], ["F", "1a", 0.4583, 0.6444, 0.8506], ["F", "1a", 0.5497, 0.4571, 0.1471], ["F", "1a", 0.5759, -0.0472, 0.1396], ["F", "1a", 0.7801, 0.8366, 0.4402], ["F", "1a", 0.7436, 0.3163, 0.4512], ["F", "1a", 0.9037, 0.206, 0.7565]], "relaxed_in": "r²SCAN+rVV10", "starting_structure": "a guess, made by putting other elements into another crystal's structure, and relaxing or resizing it with learned potentials"}, "ground_state": {"method": "r²SCAN+rVV10", "program": "dft", "energy_above_hull_meV_per_atom": 38, "magnetic_order": "none"}, "notes_on_the_results": {"notes": ["Without the coupling, neither edge is a threefold level that lies clear of the other bands, so no split-off energy is given.", "Spins at the valence edge: the band's two branches lie 13 meV apart. The edge lies 0.170 Å⁻¹ from the zone-boundary point k = (0.5, 0, −0.5), where time reversal makes them meet, and 6.3 meV higher than the band there. Near that point they part by 2αk, with a linear coefficient α of 0.06 eV Å roughly along [2 1 0] and next to nothing across it. The spins keep mostly to one axis, roughly along [2 −1 0]. Their component along it makes up 99% of their squared length, with each direction of k weighted by its splitting squared. Rashba's pattern makes up 30% of the spins' squared length, with the same weights.", "Spins at the conduction edge: the band's two branches lie within 1 meV of each other. Near Γ they have no splitting that is linear in k, or one with a coefficient under 0.05 eV Å. The fit gives about 0.022, which is too small to be resolved here.", "The remaining notes are on the crystal's structure and ground state.", "The crystal's relaxation moved far from the starting structure.", "The crystal lies 38 meV per atom above another structure of this formula, one built by analogy with a form of AgBi₂F₁₂, in space group P-1."]}, "run_times": {"this_property": ["r²SCAN single point (15 atoms, 48 k-points): 15 s on 4 vCPUs (AMD EPYC).", "r²SCAN single point (15 atoms, 168 k-points): 14 s on 16 vCPUs (AMD EPYC).", "r²SCAN single point with band energies (15 atoms, 48 k-points, bands at 145 k-points): 16 s on 16 vCPUs (AMD EPYC).", "r²SCAN single point with band energies, 2 runs (15 atoms, 48 k-points): 20 s (bands at 15 k-points) and 30 s (bands at 30 k-points) on 4 vCPUs (AMD EPYC).", "r²SCAN+SOC single point with band energies (15 atoms, 48 k-points, with a search for the band edges over many further k-points): 47 s on 16 vCPUs (AMD EPYC).", "Together these used 25 vCPU-minutes."]}}